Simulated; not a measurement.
{"formula": "MgCm2VO6", "space_group": "C2/m", "property": "relaxed structure and formation energy", "method": {"name": "r²SCAN+U (U = 1 eV on V)", "program": "dft", "known_error": "On oxides and halides with a U in our tests, it missed measured formation enthalpies by 0.03 eV per atom and volumes by 1% on average."}, "notes": ["DFT took every step of the relaxation. No distortion of lower symmetry was looked for, except any that an order of spins or orbitals brings, so the crystal may be unstable against one.", "The values with spin–orbit coupling rest on a further run, with no atom moved and the spins started along c. All the others leave it out. With Pa to Cm we haven't tested the coupling's effect on the formation energy against measurement, and it can differ much between functionals and between programs.", "The hull is built from a list of measured and predicted phases of these elements, in the same method. Most of those were relaxed by a learned potential and then loosely by DFT, which in a few left the potential's cell as it was.", "The energies of the metals with a U, and of O₂, F₂ and Cl₂, each have a shift that is fitted to measured formation enthalpies.", "The density takes Cm's mass number as 247.", "A label such as O1 counts that element's sites, in the structure's order.", "Nearly all the compounds of Cm from which the hull is built are copies of like elements' compounds, so a missing competing phase is likelier than usual.", "Curium has no stable isotope, so this crystal is radioactive.", "In our tests on oxides, the gap in r²SCAN with a U missed measured ones by 0.5 eV on average, and was about as often too wide as too narrow.", "r²SCAN+U can choose the wrong magnetic order, or give one to a crystal that really has none.", "With a U, an order of the d orbitals can distort a crystal far more than it really does."], "caution": "Some of these results are doubtful; see the notes after them.", "structure": {"cell": {"a": 9.441, "b": 5.478, "c": 5.529, "beta": 125.81}, "sites": [["Mg", "2a", 0, 0, 0], ["Cm", "4i", 0.2501, 0, 0.77], ["V", "2d", 0, 0.5, 0.5], ["O", "4i", 0.2645, 0, 0.3595], ["O", "8j", 0.0558, 0.2536, 0.801]], "relaxed_in": "r²SCAN+U (U = 1 eV on V)", "before_relaxation": {"source": "a guess, made by putting other elements into another crystal's structure, with its cell estimated from like compounds, by learned potentials and a fit to DFT's volumes", "space_group": "R-3", "cell": {"a": 5.519, "c": 13.005}, "sites": [["Mg", "3a", 0, 0, 0], ["Cm", "6c", 0, 0, 0.2546], ["V", "3b", 0, 0, 0.5], ["O", "18f", 0.0136, 0.4201, 0.2499]]}}, "values": {"formation_energy_eV_per_atom": -3.21, "energy_above_hull_meV_per_atom": 11, "band_gap_eV": 1.06, "gap_is_direct": true, "least_direct_gap_eV": 1.06, "density_g_per_cm3": 9.53, "volume_Å3_per_atom": 11.6, "magnetic_order": "ferrimagnetic", "kind_of_order_is_decided_in_this_method": true, "net_moment_μB_per_formula_unit": 1.0, "formation_energy_with_spin_orbit_eV_per_atom": -3.195, "band_gap_with_spin_orbit_eV": 1.04, "dimensions_of_bonding": 3, "is_polar": false, "nearest_neighbours_Å": {"V–O": 1.88, "Mg–O": 2.02, "Cm–O": 2.35}, "neighbours": {"Mg": "6 O (4 at 2.02 and 2 at 2.09 Å) [MgO₆ octahedron, angles 87 to 93°]", "Cm": "7 O (1 at 2.35, 4 at 2.39 and 2 at 2.81 Å) [5 more O at 3.09 to 3.18 Å]", "V": "6 O (2 at 1.88 and 4 at 1.96 Å) [VO₆ octahedron]", "O1": "1 V at 1.88 Å, 1 Mg at 2.09 Å and 3 Cm (1 at 2.35 and 2 at 2.81 Å)", "O2": "1 V at 1.96 Å, 1 Mg at 2.02 Å and 2 Cm at 2.39 Å"}, "shortest_distances_of_other_pairs_Å": {"Mg–Cm": 3.27, "Cm–V": 3.27, "Cm–Cm": 3.74, "Mg–V": 3.83}, "lowest_mixture_of_other_formulas": [{"formula": "CmVO4", "space_group": "I4_1/amd", "share_of_atoms": 0.3, "formation_energy_eV_per_atom": -3.1, "structure_is_by_analogy": true}, {"formula": "CmVO3", "space_group": "Pnma", "share_of_atoms": 0.25, "formation_energy_eV_per_atom": -3.137, "structure_is_by_analogy": true}, {"formula": "Cm2O3", "space_group": "Ia-3", "share_of_atoms": 0.25, "formation_energy_eV_per_atom": -3.588, "structure_is_by_analogy": true}, {"formula": "MgO", "space_group": "Fm-3m", "share_of_atoms": 0.2, "formation_energy_eV_per_atom": -3.047, "structure_is_from": "the Materials Project"}], "energy_above_that_mixture_meV_per_atom": 11}, "notes_on_the_results": {"notes": ["The crystal's relaxation began in space group R-3 with 10 atoms in the primitive cell, and didn't keep that symmetry.", "Through its 6 O, Mg shares edges with 6 Cm, and corners with 2 Cm and 6 V. Through its 7 O, Cm shares edges with 3 Mg, 4 Cm and 3 V, and corners with 1 Mg, 2 Cm and 1 V. Through its 6 O, V shares edges with 6 Cm, and corners with 6 Mg and 2 Cm.", "The formation energy is relative to hcp Mg, antiferromagnetic distorted double hcp Cm, V's fitted energy and O₂'s fitted energy.", "Another structure of this formula, one built by analogy with a form of La₂MgVO₆, in space group R-3, lies 7 meV per atom above the crystal.", "Occupations of the d shells' natural orbitals, out of 1 for each spin, with U = 1 eV on V: V, majority 0.98, 0.37, 0.30, 0.22, 0.21 and minority 0.32, 0.29, 0.18, 0.17, 0.12.", "The electrons with a U may settle in several states, and this is the lowest that a search found in this cell. The orbitals with a U have less symmetry than the starting structure, and the atoms were free to follow.", "The band gap is direct, at the zone-boundary point k = (0.5, 0.5, −0.5). Both edges of the gap belong to the majority spin. Here k is in the reciprocal axes of the conventional cell."]}, "run_times": {"relaxation_and_ground_state": ["r²SCAN+U single point, 28 runs (spin-polarised): from 8 s (10 atoms, 4×4×4 k-mesh, light settings) to 1.8 min (10 atoms, 100 k-points) on 4 vCPUs, summing to 20 min.", "r²SCAN+U single point, 18 runs (spin-polarised): from 7 s (20 atoms, 60 k-points, light settings) to 3.1 min (20 atoms, 200 k-points) on 16 vCPUs, summing to 13 min.", "r²SCAN+U search for the lowest filling of the orbitals, 3 runs (spin-polarised, light settings): from 32 s to 2.5 min (both of those: 10 atoms, 3×3×3 k-mesh) on 4 vCPUs (Intel Xeon), summing to 3.9 min.", "r²SCAN+U relaxation, 2 runs (10 atoms, 80 k-points, spin-polarised): 63 s (7 steps) and 2.0 min (12 steps) on 4 vCPUs.", "r²SCAN+U relaxation, 6 runs (spin-polarised): from 38 s (20 atoms, 36 k-points, 6 steps) to 11 min (20 atoms, 200 k-points, 11 steps) on 16 vCPUs, summing to 42 min.", "r²SCAN+U single point with band energies, 2 runs (10 atoms, 7×7×7 k-mesh, spin-polarised): 77 s (bands at 14 k-points) and 2.1 min (bands at 262 k-points) on 16 vCPUs (Intel Xeon).", "r²SCAN+U single point with band energies (10 atoms, 48 k-points, bands at 15 k-points, spin-polarised): 45 s on 4 vCPUs (Intel Xeon).", "r²SCAN+U+SOC single point with band energies (10 atoms, 48 k-points, bands at 15 k-points): 86 s on 16 vCPUs (Intel Xeon).", "Together these used 18 vCPU-hours."]}}